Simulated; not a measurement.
{"formula": "LaLu3S6", "space_group": "P2_1/m", "property": "electric field gradients and quadrupole couplings", "method": {"name": "r²SCAN", "program": "dft", "known_error": "In our tests on 74 crystals, 83 quadrupole couplings of various elements lay typically 10% from the measured ones, and within 25% four times in five, though small ones can be far off."}, "notes": ["The gradients are for atoms at rest. Vzz is the tensor's principal value of largest size. A coupling is the size of eQVzz/h, for the isotope's tabulated quadrupole moment Q (Stone, IAEA, INDC(NDS)-0833, 2021). A site's number counts its element's sites in the structure's order.", "Spin–orbit coupling is left out, which can move the gradients at and beside Lu. In our tests it moved some heavy elements' by next to nothing, and Bi's in Bi₂Se₃ by over half.", "The remaining notes are on the crystal's structure and ground state.", "The gap in r²SCAN is typically 20 to 30% too narrow, by our tests."], "caution": "Some of these results are doubtful; see the notes after them.", "structure": {"cell": {"a": 10.967, "b": 3.946, "c": 11.205, "beta": 109.06}, "sites": [["La", "2e", 0.0523, 0.25, 0.1974], ["Lu", "2e", 0.1614, 0.25, 0.589], ["Lu", "2e", 0.4468, 0.25, 0.3343], ["Lu", "2e", 0.6783, 0.25, 0.0002], ["S", "2e", 0.1234, 0.25, 0.9639], ["S", "2e", 0.3915, 0.25, 0.5555], ["S", "2e", 0.4778, 0.25, 0.1114], ["S", "2e", 0.7267, 0.25, 0.7684], ["S", "2e", 0.7994, 0.25, 0.2513], ["S", "2e", 0.9183, 0.25, 0.5893]], "relaxed_in": "r²SCAN", "starting_structure": "a calculated one from the Materials Project"}, "values": {"sites": {"La": {"Vzz_1e21_V_per_m2": -3.76, "asymmetry": 0.3, "Vzz_axis": "at 84° to its shortest bond (to S)", "isotope": "139La", "quadrupole_coupling_size_MHz": 18.8, "highest_NQR_line_MHz": 3.98}, "Lu1": {"Vzz_1e21_V_per_m2": 5.76, "asymmetry": 0.13, "isotope": "175Lu", "quadrupole_coupling_size_MHz": 486, "highest_NQR_line_MHz": 104}, "Lu2": {"Vzz_1e21_V_per_m2": 6.7, "asymmetry": 0.64, "isotope": "175Lu", "quadrupole_coupling_size_MHz": 565, "highest_NQR_line_MHz": 116}, "Lu3": {"Vzz_1e21_V_per_m2": -7.8, "asymmetry": 0.38, "isotope": "175Lu", "quadrupole_coupling_size_MHz": 658, "highest_NQR_line_MHz": 139}, "S1": {"Vzz_1e21_V_per_m2": -3.08, "asymmetry": 0.04, "isotope": "33S", "quadrupole_coupling_size_MHz": 5.17, "highest_NQR_line_MHz": 2.59}, "S2": {"Vzz_1e21_V_per_m2": -0.77, "asymmetry": 0.15, "isotope": "33S", "quadrupole_coupling_size_MHz": 1.3, "highest_NQR_line_MHz": 0.651}, "S3": {"Vzz_1e21_V_per_m2": 0.81, "asymmetry": 0.68, "isotope": "33S", "quadrupole_coupling_size_MHz": 1.36, "highest_NQR_line_MHz": 0.729}, "S4": {"Vzz_1e21_V_per_m2": -2.09, "asymmetry": 0.44, "isotope": "33S", "quadrupole_coupling_size_MHz": 3.51, "highest_NQR_line_MHz": 1.81}, "S5": {"Vzz_1e21_V_per_m2": 1.21, "asymmetry": 0.97, "isotope": "33S", "quadrupole_coupling_size_MHz": 2.03, "highest_NQR_line_MHz": 1.17}, "S6": {"Vzz_1e21_V_per_m2": -3.08, "asymmetry": 0.19, "isotope": "33S", "quadrupole_coupling_size_MHz": 5.16, "highest_NQR_line_MHz": 2.6}}}, "ground_state": {"method": "r²SCAN", "program": "dft", "energy_above_hull_meV_per_atom": 0, "magnetic_order": "none"}, "notes_on_the_results": {"notes": ["Where the asymmetry is near 1, Vzz's sign and axis say little."]}, "run_times": {"this_property": ["r²SCAN single point with electric field gradients (20 atoms, 90 k-points): 19 s on 16 vCPUs (AMD EPYC)."]}}